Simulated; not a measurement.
{"formula": "LaNi2Si3", "space_group": "I4/mmm", "property": "plasma frequency and Fermi velocity", "method": {"name": "r²SCAN", "program": "The DFT code and BoltzTraP2 26.3.1", "known_error": "In our tests on 28 metals, its plasma frequencies missed the measured ones by 13% in the median and were mostly too high, most of all in the magnets Fe and FeSn, at 1.7 and 2.6 times the measured."}, "notes": ["BoltzTraP2 interpolated the bands from 684 irreducible k-points. The sums over the Fermi surface are at 300 K, without spin–orbit coupling. The plasma frequency is Drude's, unscreened. All electrons are taken to have one mean free path λ, which isn't calculated. Correlations that make electrons heavier are left out."], "values": {"plasma_frequency_eV": 3.98, "rms_fermi_velocity_1e5_m_per_s": 4.47, "resistivity_times_mean_free_path_1e-16_ohm_m2": 14.4, "lowest_plasma_frequency_eV": 2.32, "highest_plasma_frequency_eV": 4.59, "resistivity_times_mean_free_path_along_best_axis_1e-16_ohm_m2": 10.9, "resistivity_times_mean_free_path_along_worst_axis_1e-16_ohm_m2": 40.7}, "structure": {"cell": {"a": 4.024, "c": 24.207}, "sites": [["La", "4e", 0, 0, 0.1498], ["Ni", "4d", 0, 0.5, 0.25], ["Ni", "4e", 0, 0, 0.405], ["Si", "4e", 0, 0, 0.2999], ["Si", "8g", 0, 0.5, 0.0488]], "relaxed_in": "r²SCAN", "starting_structure": "a calculated one from the Alexandria database"}, "ground_state": {"method": "r²SCAN", "program": "dft", "energy_above_hull_meV_per_atom": 100, "magnetic_order": "none"}, "notes_on_the_results": {"notes": ["The plasma frequency is 4.59 eV in the ab plane and 2.32 along c, with a root mean square of 3.98. On their own k-mesh, these sums have 0.50 states per eV and atom at the Fermi level.", "The resistivity times λ is 10.9 × 10⁻¹⁶ Ω m² in the ab plane and 40.7 along c, with a harmonic mean of 14.4."]}, "run_times": {"this_property": ["r²SCAN single point with band energies (12 atoms, 256 k-points, bands at 51 k-points): 26 s on 4 vCPUs (Intel Xeon).", "r²SCAN single point with band energies, 6 runs (12 atoms, 256 k-points): from 8 s (bands at 106 k-points) to 29 s (bands at 320 k-points) on 16 vCPUs, summing to 1.9 min.", "BoltzTraP2, band interpolation and Boltzmann transport, 4 runs (12 atoms, 7 bands): from 4 s (51 irreducible k-points) to 7 s (684 irreducible k-points) on 4 vCPUs (AMD EPYC), summing to 20 s.", "Together these used 34 vCPU-minutes."]}}